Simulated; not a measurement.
{"formula": "Ba2MgIrO6", "space_group": "Fm-3m", "property": "band gap", "method": {"name": "HSE06, without phonons or spin–orbit coupling", "program": "dft", "known_error": "In our one test on a magnet of a 4d or 5d metal HSE06's gap was about 2 eV wider than the measured one, and in 44 magnetic insulators of 3d metals it missed by 0.7 eV on average."}, "notes": ["Whether the gap is direct is judged in the zone of the magnetic cell, which is twice as large as the crystal's primitive cell and folds its bands.", "Spin–orbit coupling, which is left out, may change this gap.", "The remaining notes are on the crystal's structure and ground state.", "The magnetic orders were compared without spin–orbit coupling, which is strong on Ir, and can change which is lowest.", "r²SCAN can choose the wrong magnetic order, or give one to a crystal that really has none."], "caution": "Some of these results are doubtful; see the notes after them.", "values": {"band_gap_eV": 1.64, "gap_type": "indirect", "least_direct_gap_eV": 1.76, "band_gap_with_spin_orbit_eV": null}, "structure": {"cell": {"a": 8.08}, "sites": [["Ba", "8c", 0.25, 0.25, 0.25], ["Mg", "4a", 0, 0, 0], ["Ir", "4b", 0.5, 0.5, 0.5], ["O", "24e", 0.26, 0, 0]], "relaxed_in": "r²SCAN", "starting_structure": "a calculated one from the Alexandria database"}, "ground_state": {"method": "r²SCAN", "program": "dft", "energy_above_hull_meV_per_atom": 0, "band_gap_eV": 0.48, "band_gap_with_spin_orbit_eV": 0.53, "magnetic_order": "antiferromagnetic"}, "notes_on_the_results": {"notes": ["HSE06 can hold up moments and open a false gap in a compound of a 4d or 5d metal that is really a metal, as many ruthenates and molybdates are.", "HSE06 with spin–orbit coupling isn't set up here for magnets. The change that the coupling makes in r²SCAN would leave a gap of 1.69 eV, but what it does to this partly filled shell there needn't hold in HSE06."]}, "run_times": {"this_property": ["HSE06 single point (20 atoms, 32 k-points, spin-polarised): 25 s on 16 vCPUs (AMD EPYC)."]}}